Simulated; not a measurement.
{"formula": "SrSeO4", "space_group": "Cmcm", "property": "elastic stiffness", "method": {"name": "r²SCAN, from the stresses under strains of about 1% with the atoms relaxed, at 0 K", "program": "dft", "known_error": "In our tests of r²SCAN on semiconductors and insulators without moments, the bulk modulus was typically 6% from the measured one (167 crystals), and the shear modulus 4%, mostly too high (57)."}, "notes": ["The constants are the independent ones, in Voigt's notation, with x along a and y in the plane of a and b.", "The first three moduli are a polycrystal's, as Hill's means of Reuss's and Voigt's bounds, and they give the sound speeds and the Debye temperature. The hydrostatic bulk modulus is a single crystal's, in the limit of zero pressure. The minimum conductivity is Cahill's estimate of what vibrations alone would carry in the same solid fully disordered, at high temperature, and isn't the crystal's.", "An elastically stable crystal can still have unstable vibrations.", "The remaining notes are on the crystal's structure and ground state.", "The gap in r²SCAN is typically 20 to 30% too narrow, by our tests."], "caution": "Some of these results are doubtful; see the notes after them.", "values": {"bulk_modulus_GPa": 51.9, "shear_modulus_GPa": 21.8, "young_modulus_GPa": 57.3, "poisson_ratio": 0.32, "elastically_stable": true, "elastic_constants_GPa": {"C11": 107, "C12": 22.4, "C13": 10.8, "C22": 121, "C23": 24.0, "C33": 126, "C44": 23.5, "C55": 5.2, "C66": 15.8}, "density_g_per_cm3": 4.03, "hydrostatic_bulk_modulus_GPa": 51.7, "bulk_modulus_bounds_GPa": [51.7, 52.2], "shear_modulus_bounds_GPa": [14.8, 28.8], "universal_anisotropy_index": 4.7, "bulk_over_shear_modulus": 2.39, "young_moduli_along_x_y_z_GPa": [103, 113, 121], "linear_compressibilities_along_x_y_z_per_TPa": [7.51, 5.63, 6.21], "longitudinal_sound_speed_km_per_s": 4.48, "transverse_sound_speed_km_per_s": 2.32, "mean_sound_speed_km_per_s": 2.6, "debye_temperature_K": 308, "minimum_lattice_thermal_conductivity_W_per_m_K": 0.81}, "measured": ["Measured on SrSeO4 (P21/c): density 4.25 g/cm³.", "Measured on SrSeO4 (monoclinic, P21/c): density 4.23 g/cm³.", "Measured on SrSeO4 (orthorhombic): density 4.25 g/cm³ (298 K)."], "structure": {"cell": {"a": 7.491, "b": 6.701, "c": 7.564}, "sites": [["Sr", "4c", 0, 0.1477, 0.25], ["Se", "4c", 0, 0.6509, 0.25], ["O", "8f", 0, 0.1992, 0.5779], ["O", "8g", 0.1758, 0.5035, 0.25]], "relaxed_in": "r²SCAN", "starting_structure": "a calculated one from the Alexandria database"}, "ground_state": {"method": "r²SCAN", "program": "dft", "energy_above_hull_meV_per_atom": 15, "magnetic_order": "none"}, "notes_on_the_results": {"notes": ["The crystal is so anisotropic that its polycrystal's shear modulus, and what follows from that, is only a rough guide.", "The remaining notes are on the crystal's structure and ground state.", "The crystal lies 15 meV per atom above another structure of this formula, a measured one (COD 9014342) in space group P2_1/c."]}, "run_times": {"this_property": ["r²SCAN relaxation in a fixed cell for the elastic constants, 7 runs (12 atoms, 108 k-points): from 8 s (2 steps) to 44 s (5 steps) on 16 vCPUs, summing to 1.9 min."]}}